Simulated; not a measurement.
{"formula": "CaZrO3", "space_group": "Pm-3m", "property": "relaxed structure and ground state", "method": {"name": "r²SCAN+rVV10", "program": "dft", "in_general": "The crystal is relaxed with density functional theory in a plane-wave PAW code, using r²SCAN+rVV10, with spin. That is r²SCAN, a meta-GGA functional, with the nonlocal rVV10 term for dispersion forces. DFT starts from a learned potential's guess (PET-MAD or PET-OMat) where that lies near the starting structure, and from the starting structure too where the guess goes far. A few collinear magnetic orders are tried wherever a moment survives, and the relaxation keeps the starting symmetry unless such an order lowers it. All this is at 0 K, for perfectly ordered crystals, without zero-point energy, spin–orbit coupling or a Hubbard U."}, "values": {"volume_Å3_per_atom": 13.81, "density_g_per_cm3": 4.31, "formation_energy_eV_per_atom": -3.445, "cohesive_energy_eV_per_atom": 6.79, "band_gap_eV": 3.9, "least_direct_gap_eV": 4.22, "magnetic_order": "none"}, "structure": {"cell": {"a": 4.103}, "sites": [["Ca", "1a", 0, 0, 0], ["Zr", "1b", 0.5, 0.5, 0.5], ["O", "3c", 0, 0.5, 0.5]], "relaxed_in": "r²SCAN+rVV10", "starting_structure": "a calculated one from the Materials Project", "before_relaxation": {"space_group": "Pm-3m", "cell": {"a": 4.137}, "sites": [["Ca", "1a", 0, 0, 0], ["Zr", "1b", 0.5, 0.5, 0.5], ["O", "3c", 0, 0.5, 0.5]]}}, "notes_on_the_results": {"notes": ["Relaxed CaZrO₃: space group Pm-3m, 5 atoms in the primitive cell, 13.81 Å³ per atom, 4.31 g/cm³", "Neighbours: Ca has 12 O at 2.90 Å [CaO₁₂ cuboctahedron]. Zr has 6 O at 2.05 Å [ZrO₆ octahedron]. O has 2 Zr at 2.05 Å (180° apart) and 4 Ca at 2.90 Å. The shortest Ca–Zr distance is 3.55 Å.", "Formation energy: −3.445 eV per atom, from fcc Ca (space group Fm-3m), ω-Zr (space group P6/mmm, lower in r²SCAN+rVV10 than its usual form) and O₂ molecules.", "Cohesive energy: 6.79 eV per atom, from free atoms. The elements' own are Ca 2.21, Zr 5.98, O 2.85. The calculated values leave out spin–orbit coupling.", "Magnetism: no moments survive from a start with parallel spins.", "Band gap (r²SCAN+rVV10): 3.90 eV, indirect, from R to Γ. The least direct gap is 4.22 eV, at Γ."], "on_the_method": {"caveats": ["At room temperature the crystal is orthorhombic, so a measurement may be of that form and not of this one."]}}, "run_times": {"this_calculation": ["The learned potential PET-MAD, first guess at the structure, which DFT may not use (5 atoms): 21 s on 4 vCPUs (AMD EPYC).", "r²SCAN+rVV10 single point, 2 runs (5 atoms): 6 s (9×9×9 k-mesh) and 8 s (128 k-points, spin-polarised) on 4 vCPUs (Intel Xeon).", "r²SCAN+rVV10 relaxation (5 atoms, 128 k-points, 4 steps): 10 s on 4 vCPUs (Intel Xeon).", "r²SCAN+rVV10 single point with band energies, 2 runs (5 atoms, 128 k-points): 6 s (bands at 4 k-points) and 8 s (bands at 49 k-points) on 4 vCPUs (Intel Xeon).", "Together these used 3.9 vCPU-minutes."]}}